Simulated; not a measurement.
{"formula": "Zn3P2S8", "space_group": "P-4n2", "property": "spin–orbit splittings at the band edges", "method": {"name": "r²SCAN with spin–orbit coupling", "program": "dft", "known_error": "In our tests on 11 semiconductors with no atom heavier than tellurium, r²SCAN's split-off energies were typically 5% under the measured ones (in Carrier and Wei, arXiv:cond-mat/0403409), while its gaps are usually too narrow, and its spin splittings have had only one test against measurement (Sakano et al., arXiv:1205.3005)."}, "notes": ["The bands, and so the gap, were made self-consistent with spin–orbit coupling, with no atom moved.", "The remaining notes are on the crystal's structure and ground state.", "The gap in r²SCAN is typically 20 to 30% too narrow, by our tests."], "structure": {"cell": {"a": 7.832, "c": 9.1}, "sites": [["Zn", "2a", 0, 0, 0], ["Zn", "4h", 0, 0.5, 0.0156], ["P", "4f", 0.2423, 0.2577, 0.25], ["S", "8i", 0.0234, 0.7485, 0.8621], ["S", "8i", 0.0313, 0.2369, 0.375]], "relaxed_in": "r²SCAN", "starting_structure": "a measured one from the Crystallography Open Database"}, "values": {"r²SCAN_gap_without_the_coupling_eV": 2.72, "r²SCAN_gap_with_the_coupling_eV": 2.72, "valence_top_at": "Γ", "conduction_bottom_at": "Γ", "valence_spin_splitting_meV": 0, "valence_spin_splitting_coefficient_α_eV_Å": "under 0.05", "conduction_spin_splitting_meV": 0, "conduction_spin_splitting_coefficient_α_eV_Å": "under 0.05"}, "measured": ["Measured: band gap 3.12 eV (optical)."], "ground_state": {"method": "r²SCAN", "program": "dft", "energy_above_hull_meV_per_atom": 0, "magnetic_order": "none"}, "notes_on_the_results": {"notes": ["Without the coupling, neither edge is a threefold level that lies clear of the other bands, so no split-off energy is given.", "Spins at the valence edge: the band's two branches lie within 1 meV of each other. Near Γ they have no splitting that is linear in k, or one with a coefficient under 0.05 eV Å.", "Spins at the conduction edge: the band's two branches lie within 1 meV of each other. Near Γ they have no splitting that is linear in k, or one with a coefficient under 0.05 eV Å."]}, "run_times": {"this_property": ["r²SCAN+SOC single point with band energies (26 atoms, 3×3×3 k-mesh, with a search for the band edges): 15 min on 16 vCPUs (Intel Xeon)."]}}